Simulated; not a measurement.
{"material": "amorphous SiO₂/largely crystalline HfO₂ with an oxide layer of 75% Na and 25% Sn", "family": "dipole layers between amorphous silica and largely crystalline hafnia", "design": {"dopant": "Sn", "codopant": "Na", "share": 75}, "added_cations_1e14_per_cm2": {"Na": 5.44, "Sn": 1.81}, "method": "Learned potentials made this structure. NEP89 quenched the two films, and PET-MAD relaxed them, and then, with every mass set to 25 u, melted the middle of the stack at 5000 K, held it at 3200 K for 4.5 ps, cooled it to 1400 K in 9 ps and then to 100 K, and relaxed it. r²SCAN at 500 eV (PAW, Γ point, dipole correction) then relaxed it for up to 12 steps, towards 0.12 eV/Å. Atoms tagged 0 stayed where the potentials put them, and those tagged 2 moved as one body. The undoped stacks' and crystalline oxides' values were calculated beforehand in the DFT code, with the same PAW files. A threshold shift is the vacuum step of a blank, which is the same stack with a layer of HfO₂, less this stack's.", "check_against_measurements": "This method missed its check: for six elements, differences between mean shifts were 0.32 V off, where 0.25 was allowed and predicting no change gives 0.44. That supports a large change's direction, and not its size. The other quantities are unchecked. No measured shift was compared for Na. No measured shift was compared for Sn.", "limits": "There is no silicon channel, gate metal or fixed charge, and the layer was put at the interface by hand. The potentials have no explicit long-range electrostatics. PET-MAD's energies favour large dipoles more than r²SCAN's do, so it probably exaggerates differences between layers. The slab's free faces can set its gap. The melt's height is fixed by an assumed volume for each oxide, which the added thickness mostly repeats.", "note": "This is one small glass. Its step scatters from glass to glass by 0.6 to 1.2 V, depending on the layer, so only the mean of many is a prediction. A state's shares are as the DFT code divides it among the atoms, and another division would give other shares.", "zero_of_the_shifts": "The blank only adds HfO₂ to HfO₂, which should shift nothing, yet its vacuum step lies 0.26 ± 0.05 V from that of the stack with no layer, for an unknown cause. So the zero of these shifts is unsure by about that much, and those from the blank were mostly more negative than the measured ones.", "threshold_shift_of_all_cells_V": {"mean": -1.238, "standard_error": 0.077, "cells": 121, "mean_from_the_stack_with_no_layer": -0.966}, "r2SCAN": {"vacuum_step_hafnia_less_silica_eV": -0.044, "slab_gap_eV": 1.755, "highest_filled_state_shares": {"O": 0.95, "Si": 0.0, "Hf": 0.04, "Na": 0.0, "Sn": 0.0}, "lowest_empty_state_shares": {"O": 0.52, "Si": 0.03, "Hf": 0.04, "Na": 0.01, "Sn": 0.4}, "threshold_shift_V": -0.752, "largest_force_left_eV_per_angstrom": 0.444, "dopants": {"Na": {"effective_coordination_number": 4.38, "oxygen_bond_angstrom": 2.376, "share_of_its_oxygens_on_Si": 0.42, "share_of_its_oxygens_on_Hf": 0.71}, "Sn": {"effective_coordination_number": 4.9, "oxygen_bond_angstrom": 2.028, "share_of_its_oxygens_on_Si": 0.2, "share_of_its_oxygens_on_Hf": 0.8}}, "Si_O_Si_bridges": 43, "oxygens_on_one_Si": 10, "O_O_bonds": 0}, "structure_from_the_learned_potentials": {"cell_angstrom": [10.5, 10.5, 28.0], "elements": "O Si O O Si O O O Si O O O Si Si O O Si O O Si Si Si O O O O O O O Si Si O O Si O Si Si O Si O O O O O O O Si O O Si O Si O Si O Si O O O Si O O O Si O O Si Si O O O O O O Hf O O Hf O Hf O Hf O O Hf O O O O O O Hf O O Hf Hf O O Hf O Hf O O O O O O Hf Hf Hf O Hf O Hf Hf O Hf O O O O Hf O O O Hf Hf O O Hf O O O Hf O O Hf O O O Hf O O O O O Na Na O Na O Na Na Sn Sn O O O Na", "tags": "111010011110011110000000011011011100110100001000111110100110100100001011222122221211212122112121111122112111112221121122112212211222121112221221111111111111111", "positions_angstrom": [[0.096, 6.171, 12.496], [1.162, 7.246, 11.918], [5.974, 6.153, 8.953], [5.727, 4.44, 7.163], [5.558, 8.452, 10.988], [9.86, 3.636, 5.764], [4.069, 10.345, 7.502], [7.033, 8.198, 10.268], [2.159, 2.345, 14.963], [7.06, 3.932, 9.618], [8.594, 8.18, 12.96], [3.89, 1.062, 5.16], [5.192, 7.603, 5.948], [7.81, 1.144, 12.714], [1.035, 4.514, 9.643], [3.221, 5.779, 8.95], [1.611, 5.948, 9.132], [2.062, 2.992, 5.512], [9.553, 6.292, 5.922], [6.739, 4.906, 8.321], [4.602, 10.347, 5.957], [10.162, 10.208, 6.39], [0.714, 2.523, 7.7], [4.682, 3.587, 5.076], [3.867, 2.398, 7.418], [0.555, 8.792, 12.206], [2.522, 7.13, 12.747], [0.279, 1.008, 5.592], [8.835, 2.17, 8.885], [8.316, 8.58, 9.287], [3.622, 2.554, 5.799], [1.302, 7.054, 10.278], [2.533, 0.865, 14.498], [9.457, 9.198, 12.059], [6.201, 0.14, 6.125], [4.479, 6.776, 8.791], [3.223, 3.369, 12.404], [0.586, 1.806, 10.122], [4.22, 1.172, 8.444], [3.247, 0.885, 9.744], [7.399, 4.626, 5.188], [4.439, 8.884, 5.25], [8.222, 4.952, 7.635], [5.248, 6.187, 5.153], [5.503, 1.444, 9.423], [1.017, 6.368, 7.629], [5.783, 4.693, 5.571], [9.318, 7.638, 8.257], [4.161, 2.031, 11.928], [0.573, 3.368, 10.693], [5.11, 10.035, 11.252], [4.573, 0.974, 10.749], [2.072, 10.4, 17.276], [8.778, 4.847, 6.088], [9.272, 0.264, 12.562], [7.301, 9.563, 6.627], [8.658, 9.953, 5.848], [9.464, 3.61, 10.979], [5.838, 5.048, 13.97], [10.303, 7.266, 7.013], [7.546, 1.755, 11.181], [10.142, 0.188, 7.944], [4.367, 7.405, 7.318], [8.168, 2.877, 10.194], [7.586, 9.566, 8.23], [0.325, 8.695, 6.359], [10.347, 1.604, 8.711], [0.586, 2.57, 6.084], [1.665, 3.189, 11.871], [6.732, 8.081, 6.225], [9.29, 9.198, 10.416], [4.435, 7.931, 9.913], [8.855, 9.521, 20.91], [5.355, 6.798, 21.109], [1.856, 8.272, 22.495], [3.649, 0.162, 19.282], [3.597, 1.876, 22.919], [0.102, 0.436, 21.389], [5.348, 4.269, 20.912], [0.102, 5.685, 21.396], [7.2, 8.22, 19.117], [5.357, 8.271, 22.5], [2.53, 2.624, 16.518], [3.766, 6.617, 15.267], [7.103, 0.434, 21.396], [3.765, 8.186, 18.832], [7.101, 1.874, 22.924], [7.092, 0.259, 19.24], [0.105, 9.567, 22.862], [1.853, 6.798, 21.107], [8.706, 5.373, 17.307], [8.853, 4.042, 18.817], [1.852, 1.548, 21.103], [7.124, 5.447, 19.331], [8.849, 3.021, 22.5], [10.468, 6.684, 17.676], [8.535, 0.15, 17.051], [0.583, 5.578, 16.097], [7.05, 1.458, 17.314], [8.582, 4.976, 14.571], [1.85, 3.02, 22.496], [7.108, 9.568, 22.872], [1.902, 7.459, 17.371], [7.107, 2.914, 18.739], [3.605, 7.128, 22.919], [0.08, 8.268, 18.964], [8.181, 2.941, 16.317], [5.358, 4.172, 18.808], [3.634, 1.171, 17.417], [4.352, 6.231, 13.358], [0.102, 1.873, 22.92], [3.603, 5.685, 21.394], [8.854, 6.798, 21.108], [6.879, 3.62, 14.846], [1.929, 9.167, 18.777], [8.852, 1.551, 21.107], [9.921, 4.017, 15.808], [8.829, 7.89, 17.132], [3.607, 9.57, 22.87], [0.106, 7.125, 22.923], [10.291, 3.237, 17.762], [8.896, 9.506, 18.73], [5.36, 9.518, 20.914], [5.353, 1.547, 21.11], [3.772, 5.476, 19.007], [8.856, 8.272, 22.497], [7.102, 5.683, 21.397], [10.44, 5.475, 19.275], [5.616, 7.908, 17.143], [3.602, 0.434, 21.393], [7.093, 4.316, 22.874], [1.859, 9.519, 20.909], [5.685, 5.32, 17.139], [5.349, 3.022, 22.498], [5.38, 0.121, 17.21], [0.012, 0.23, 19.289], [5.469, 9.318, 18.798], [8.844, 4.27, 20.916], [7.107, 7.124, 22.924], [1.85, 4.269, 20.913], [3.915, 6.738, 17.292], [0.095, 4.316, 22.87], [3.598, 4.319, 22.87], [3.851, 4.764, 12.004], [6.773, 0.167, 13.376], [0.562, 2.708, 14.82], [7.662, 9.209, 14.882], [1.924, 3.8, 18.651], [3.086, 3.349, 14.016], [1.62, 7.207, 14.9], [5.429, 7.62, 12.358], [4.763, 0.749, 14.067], [1.142, 0.633, 12.703], [8.546, 6.016, 12.704], [7.188, 6.731, 17.701], [4.153, 2.677, 18.584], [5.741, 2.281, 15.891], [7.872, 2.521, 13.56], [0.186, 1.133, 17.096]]}, "structure_after_r2SCAN": {"cell_angstrom": [10.5, 10.5, 28.0], "elements": "O Si O O Si O O O Si O O O Si Si O O Si O O Si Si Si O O O O O O O Si Si O O Si O Si Si O Si O O O O O O O Si O O Si O Si O Si O Si O O O Si O O O Si O O Si Si O O O O O O Hf O O Hf O Hf O Hf O O Hf O O O O O O Hf O O Hf Hf O O Hf O Hf O O O O O O Hf Hf Hf O Hf O Hf Hf O Hf O O O O Hf O O O Hf Hf O O Hf O O O Hf O O Hf O O O Hf O O O O O Na Na O Na O Na Na Sn Sn O O O Na", "tags": "111010011110011110000000011011011100110100001000111110100110100100001011222122221211212122112121111122112111112221121122112212211222121112221221111111111111111", "positions_angstrom": [[-0.054, 6.223, 12.143], [1.205, 7.242, 11.81], [5.967, 6.146, 8.96], [5.727, 4.44, 7.163], [5.672, 8.53, 10.869], [9.86, 3.636, 5.764], [4.069, 10.345, 7.502], [7.152, 8.13, 10.252], [2.733, 2.575, 14.606], [7.123, 3.983, 9.656], [8.626, 8.316, 12.866], [3.89, 1.062, 5.16], [5.192, 7.603, 5.948], [8.045, 1.3, 12.728], [1.033, 4.556, 9.572], [3.244, 5.769, 8.945], [1.641, 5.972, 9.086], [2.062, 2.992, 5.512], [9.553, 6.292, 5.922], [6.739, 4.906, 8.321], [4.602, 10.347, 5.957], [10.162, 10.208, 6.39], [0.714, 2.523, 7.7], [4.682, 3.587, 5.076], [3.867, 2.398, 7.418], [0.656, 8.786, 12.182], [2.578, 6.968, 12.613], [0.279, 1.008, 5.592], [8.86, 2.198, 8.894], [8.384, 8.605, 9.253], [3.622, 2.554, 5.799], [1.38, 7.133, 10.184], [2.961, 1.152, 13.944], [9.6, 9.316, 11.986], [6.201, 0.14, 6.125], [4.479, 6.776, 8.791], [3.573, 3.496, 12.078], [0.642, 1.817, 10.107], [4.22, 1.172, 8.444], [3.39, 0.896, 9.826], [7.399, 4.626, 5.188], [4.439, 8.884, 5.25], [8.222, 4.952, 7.635], [5.248, 6.187, 5.153], [5.619, 1.454, 9.246], [1.017, 6.368, 7.629], [5.783, 4.693, 5.571], [9.318, 7.638, 8.257], [4.55, 2.185, 11.752], [0.69, 3.399, 10.635], [5.394, 10.128, 11.176], [4.84, 1.047, 10.65], [3.105, 10.629, 16.815], [8.778, 4.847, 6.088], [9.505, 0.376, 12.483], [7.301, 9.563, 6.627], [8.658, 9.953, 5.848], [9.578, 3.626, 10.985], [6.763, 5.53, 13.289], [10.303, 7.266, 7.013], [7.638, 1.778, 11.177], [10.142, 0.188, 7.944], [4.367, 7.405, 7.318], [8.245, 2.932, 10.209], [7.586, 9.566, 8.23], [0.325, 8.695, 6.359], [10.347, 1.604, 8.711], [0.586, 2.57, 6.084], [1.973, 3.286, 11.651], [6.732, 8.081, 6.225], [9.359, 9.27, 10.368], [4.507, 8.004, 9.856], [9.775, 9.839, 20.534], [6.275, 7.116, 20.733], [2.776, 8.59, 22.119], [4.576, 0.445, 18.892], [4.517, 2.194, 22.543], [1.022, 0.754, 21.013], [6.268, 4.586, 20.537], [1.022, 6.002, 21.02], [8.074, 8.484, 18.698], [6.278, 8.589, 22.124], [3.24, 2.75, 16.131], [4.42, 6.597, 14.95], [8.023, 0.752, 21.02], [4.62, 8.456, 18.462], [8.021, 2.192, 22.548], [8.006, 0.534, 18.868], [1.025, 9.885, 22.486], [2.773, 7.115, 20.731], [9.584, 5.616, 17.007], [9.706, 4.316, 18.534], [2.772, 1.866, 20.727], [7.974, 5.72, 18.935], [9.769, 3.338, 22.124], [11.336, 6.939, 17.319], [9.417, 0.397, 16.686], [1.313, 5.854, 15.661], [7.926, 1.635, 17.06], [9.06, 5.274, 14.492], [2.77, 3.338, 22.12], [8.028, 9.885, 22.496], [2.753, 7.745, 16.982], [7.98, 3.162, 18.421], [4.525, 7.446, 22.543], [0.963, 8.526, 18.576], [8.818, 3.17, 15.939], [6.253, 4.37, 18.439], [4.592, 1.532, 17.087], [4.578, 6.228, 13.032], [1.022, 2.191, 22.544], [4.523, 6.002, 21.018], [9.774, 7.116, 20.732], [7.335, 3.959, 14.876], [2.795, 9.524, 18.403], [9.772, 1.869, 20.731], [10.613, 4.295, 15.54], [9.684, 8.129, 16.734], [4.527, 9.888, 22.494], [1.026, 7.443, 22.547], [11.016, 3.438, 17.368], [9.812, 9.754, 18.38], [6.28, 9.836, 20.538], [6.273, 1.865, 20.734], [4.731, 5.759, 18.536], [9.776, 8.589, 22.121], [8.022, 6.001, 21.021], [11.373, 5.703, 18.874], [6.459, 8.065, 16.722], [4.522, 0.752, 21.017], [8.013, 4.634, 22.498], [2.779, 9.837, 20.533], [6.718, 5.364, 16.599], [6.269, 3.34, 22.122], [6.315, 0.315, 16.85], [0.982, 0.479, 18.854], [6.323, 9.549, 18.469], [9.764, 4.588, 20.54], [8.027, 7.442, 22.548], [2.77, 4.587, 20.537], [4.68, 7.014, 16.97], [1.015, 4.634, 22.494], [4.518, 4.637, 22.495], [4.251, 4.842, 11.563], [7.134, 0.274, 13.475], [1.144, 2.95, 14.52], [8.007, 9.456, 15.068], [2.723, 4.009, 18.336], [3.591, 3.703, 13.694], [2.359, 7.691, 14.733], [5.478, 7.805, 12.283], [5.055, 0.54, 13.813], [1.38, 0.837, 12.424], [8.608, 6.314, 12.941], [8.059, 6.964, 17.31], [4.877, 3.012, 18.35], [6.234, 2.616, 15.895], [8.091, 2.739, 13.458], [1.115, 1.363, 16.701]]}, "run_times": ["melt and quench of 2 cells with the learned potential PET-MAD, 64 runs (159 atoms): 3,221 to 5,228 s each on 4 vCPUs (AMD EPYC, Intel Xeon).", "r²SCAN relaxation, 124 runs (159 atoms): 97 to 925 s each on 16 vCPUs (AMD EPYC, Intel Xeon).", "HSE06 single point, 4 runs (159 atoms): 355 to 766 s each on 16 vCPUs (AMD EPYC, Intel Xeon)."]}